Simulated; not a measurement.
{"formula": "Cs2Ce2SnSe6", "space_group": "C2/m", "property": "orbital make-up of the electronic states", "method": {"name": "r²SCAN+rVV10, with Löwdin's projections of the states", "program": "our DFT code", "known_error": "In our tests on 61 crystals, our DFT code and VASP agreed within 0.05 eV on a centre and 1 point on a share nine times in ten, but another choice of orbitals often changes a share by 10 to 60% of itself, and typically moves a centre by 0.1 eV, or by 0.3 for an early metal's d and 0.7 for a metal's p."}, "notes": ["Our DFT code projects the states on free atoms' orbitals, made orthogonal by Löwdin's method, and our own script averages over energy, so counts and shares are approximate.", "A shell's centre is the mean energy of the middle 80% of its filled states, over all its element's atoms, and its marks are the means around their 10% and 90% points. Its count includes its share of the bonds, so a formally empty shell has one too.", "Energies are from the valence-band top, and states are counted down to −12 eV, or −17 for Cs 5p, Ce 5d, Sn 5s, Sn 5p and Se 4p. A shell may have gaps between its marks, so its centre is a mean and needn't be a level. Weight in a distant band can pull a mark far out, and the centre too.", "The shares of the highest filled and the lowest empty state are means over any states that are degenerate with them. Those within 0.3 eV can differ, since a flatter band nearby can outweigh that state.", "The rest of the states lies in shells that aren't named, such as most elements' outer s, or in no orbital, as between the atoms. Most metals' empty p shells aren't projected on, so their neighbours' counts and shares take in part of that weight.", "The empty d shell of Cs isn't projected on, so the other atoms' shares take in part of that weight.", "The d shell of Ce is wide enough to take in part of the neighbours' states, so its weight in the filled states can be too high.", "These states are calculated without spin–orbit coupling, which would split Ce 4f, Cs 5p, Se 4p and Sn 5p.", "The remaining notes are on the crystal's structure and ground state.", "r²SCAN leaves the 4f electron of trivalent Ce at the Fermi level, which can make an insulator a metal. A partly filled 4f shell has several states in r²SCAN, and a calculation can end in one that is up to 0.1 eV per atom above the lowest."], "caution": "The crystal's structure or ground state is in some doubt; see the notes after the results.", "values": {"filled_shells": {"Cs 5p": {"electrons_per_atom": 6.0, "centre_eV": -8.57, "lower_mark_eV": -8.9, "upper_mark_eV": -8.4}, "Ce 5d": {"electrons_per_atom": 2.1, "centre_eV": null, "lower_mark_eV": null, "upper_mark_eV": -1.1}, "Ce 4f": {"electrons_per_atom": 1.0, "centre_eV": -1.11, "lower_mark_eV": -1.9, "upper_mark_eV": -0.1}, "Sn 5s": {"electrons_per_atom": 1.9, "centre_eV": -5.04, "lower_mark_eV": -7.9, "upper_mark_eV": -0.1}, "Sn 5p": {"electrons_per_atom": 1.7, "centre_eV": null, "lower_mark_eV": null, "upper_mark_eV": -2.0}, "Se 4p": {"electrons_per_atom": 4.6, "centre_eV": -1.92, "lower_mark_eV": -3.2, "upper_mark_eV": -1.0}}, "shares_within_0.3_eV_of_the_valence_band_top_percent": {"Se 4p": 42, "Sn 5s": 24, "Ce 4f": 18, "Ce 5d": 13, "the rest": 3}, "shares_within_0.3_eV_of_the_conduction_band_bottom_percent": {"Ce 4f": 97, "Se 4p": 2, "Ce 5d": 1, "the rest": 1}, "shares_of_the_highest_filled_state_percent": {"Se 4p": 41, "Ce 4f": 23, "Sn 5s": 21, "Ce 5d": 8, "the rest": 7}, "shares_of_the_lowest_empty_state_percent": {"Ce 4f": 99}}, "structure": {"cell": {"a": 7.39, "b": 12.797, "c": 8.677, "beta": 105.56}, "sites": [["Cs", "4g", 0, 0.161, 0], ["Ce", "4h", 0, 0.3337, 0.5], ["Sn", "2c", 0, 0, 0.5], ["Se", "4i", 0.2876, 0, 0.3161], ["Se", "8j", 0.2304, 0.1728, 0.6831]], "relaxed_in": "r²SCAN+rVV10", "starting_structure": "a calculated one from the Alexandria database"}, "ground_state": {"method": "r²SCAN+rVV10", "program": "our DFT code", "energy_above_hull_meV_per_atom": 75, "magnetic_order": "none"}, "notes_on_the_results": {"notes": ["Part of Ce 5d lies far down, among the s bands, which pull its lower mark down to −11.7 eV, and can pull its centre too, which comes out at −3.24 eV, so neither is given as a value.", "Part of Sn 5p lies far down, among the s bands, which pull its lower mark down to −11.5 eV, and can pull its centre too, which comes out at −3.70 eV, so neither is given as a value.", "The highest energy at which Cs 5p holds most of the states is −8.33 eV, and the next band begins 1.90 eV above that.", "The remaining notes are on the crystal's structure and ground state.", "In r²SCAN+rVV10, a gap as narrow as this crystal's is often half the real one, or less.", "Its Ce comes out tetravalent, with no moment, which is doubtful in a compound without N, O, F or Cl: in our tests Ce was trivalent in all 30 such compounds that had a gap and a measured structure, though most of their formulas ask for that. So the real crystal, if it exists, may have moments on Ce, and then a narrower gap or none, whatever the method's usual error."]}, "run_times": {"this_property": ["Our DFT code, r²SCAN+rVV10 single point with density of states (11 atoms, 100 k-points, 567-point k-mesh for the density of states): 2.0 min on 16 vCPUs (Intel Xeon)."]}}